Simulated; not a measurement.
{"formula": "LiGaMo2O8", "space_group": "P-1", "property": "Seebeck coefficient against doping and temperature", "of": {"carriers": "electrons"}, "method": {"name": "Boltzmann equation at a constant relaxation time, on HSE06's bands with spin–orbit coupling, as our own script fitted them to its levels and r²SCAN's", "program": "The DFT code and BoltzTraP2 26.3.1", "known_error": "In our only tests with gaps over 1 eV in r²SCAN, on three oxides and TiCoSb, whose gaps reach 2.2 eV, it fell short of all 14 measured coefficients, typically by a third."}, "notes": ["BoltzTraP2 interpolated the bands from 71 k-points that symmetry leaves distinct, and misses further points near the edges by about 4 meV.", "Each mass is that of one parabolic band with as many electrons and the same conductivity or Seebeck coefficient.", "The values without an axis are for grains of all orientations side by side. In so low a symmetry the axes are the conductivity's principal ones, which are found anew at each doping and temperature.", "While one sign of carrier conducts, the coefficient depends on how the relaxation time changes with energy, and not on its length. The second set of values has scattering in proportion to the density of states, which in doped crystals missed measurements by more, nearly always falling short, and sometimes had the wrong sign.", "Doping only moves the Fermi level in the static crystal's bands, which is crude at 10²¹ per cm³. Phonon drag and polarons are left out, and whether the crystal can be so doped or so heated isn't calculated.", "The remaining notes are on the crystal's structure and ground state.", "In a wide-gap oxide of Ti, V, Nb, Ta, Mo or W, the gap in r²SCAN is typically 0 to 15% below the measured edge of absorption, by our tests."], "caution": "Some of these results are doubtful; see the notes after them.", "values": {"net_doping_per_cm3": [1e+18, 1e+19, 1e+20, 1e+21], "seebeck_coefficient_microvolt_per_K": {"300 K": [-744, -545, -347, -151], "600 K": [-783, -584, -386, -183], "900 K": [-802, -604, -405, -203]}, "seebeck_coefficient_with_scattering_by_density_of_states_microvolt_per_K": {"300 K": [-735, -537, -342, -168], "600 K": [-800, -602, -404, -204], "900 K": [-814, -615, -417, -213]}, "seebeck_coefficient_by_axis_microvolt_per_K": {"best conducting": {"300 K": [-753, -554, -356, -156], "600 K": [-782, -583, -384, -179], "900 K": [-793, -595, -396, -191]}, "second": {"300 K": [-734, -536, -338, -145], "600 K": [-785, -587, -388, -188], "900 K": [-810, -612, -413, -213]}, "third": {"300 K": [-717, -518, -321, -132], "600 K": [-784, -586, -388, -194], "900 K": [-835, -636, -439, -245]}}, "conductivity_over_relaxation_time_1e18_per_ohm_m_s": {"300 K": [0.0038, 0.038, 0.38, 3.5], "600 K": [0.0031, 0.031, 0.31, 2.9], "900 K": [0.0027, 0.027, 0.26, 2.5]}, "conductivity_over_relaxation_time_by_axis_1e18_per_ohm_m_s": {"best conducting": {"300 K": [0.007, 0.07, 0.69, 6.7], "600 K": [0.0059, 0.059, 0.59, 5.6], "900 K": [0.0049, 0.049, 0.49, 4.6]}, "second": {"300 K": [0.0031, 0.031, 0.31, 2.8], "600 K": [0.0025, 0.025, 0.25, 2.3], "900 K": [0.0022, 0.022, 0.22, 2.1]}, "third": {"300 K": [0.0013, 0.013, 0.13, 1.0], "600 K": [0.00097, 0.0097, 0.096, 0.87], "900 K": [0.00089, 0.0089, 0.089, 0.86]}}, "fermi_level_above_the_conduction_band_bottom_eV": {"300 K": [-0.17, -0.11, -0.05, 0.02], "600 K": [-0.38, -0.26, -0.14, -0.01], "900 K": [-0.6, -0.42, -0.24, -0.05]}, "conductivity_mass_in_electron_masses": {"300 K": [7.4, 7.4, 7.5, 8.1], "600 K": [9.0, 9.0, 9.1, 9.6], "900 K": [11, 11, 11, 11]}, "seebeck_mass_in_electron_masses": {"300 K": [6.9, 6.9, 6.9, 6.2], "600 K": [4.7, 4.7, 4.6, 4.1], "900 K": [3.6, 3.6, 3.6, 3.3]}, "highest_power_factor_over_relaxation_time_1e10_W_per_m_K2_s": {"300 K": 8.2, "600 K": 9.9, "900 K": 10}, "doping_at_that_power_factor_per_cm3": {"300 K": 7e+20, "600 K": 9e+20, "900 K": 1e+21}, "seebeck_coefficient_at_that_power_factor_microvolt_per_K": {"300 K": -180, "600 K": -193, "900 K": -203}, "gap_of_these_bands_eV": 5.03}, "structure": {"cell": {"a": 6.719, "b": 7.09, "c": 7.309, "alpha": 91.03, "beta": 110.51, "gamma": 105.15}, "sites": [["Li", "2i", 0.229, 0.0518, 0.2496], ["Ga", "2i", 0.4048, 0.5998, 0.8199], ["Mo", "2i", 0.1774, 0.5334, 0.2842], ["Mo", "2i", 0.3314, 0.0755, 0.7872], ["O", "2i", 0.0914, 0.9822, 0.8299], ["O", "2i", 0.1146, 0.5518, 0.8465], ["O", "2i", 0.2412, 0.5396, 0.5404], ["O", "2i", 0.2525, 0.0753, 0.5381], ["O", "2i", 0.2807, 0.773, 0.2411], ["O", "2i", 0.3119, 0.3679, 0.2252], ["O", "2i", 0.422, 0.3414, 0.8887], ["O", "2i", 0.4812, 0.8837, 0.8462]], "relaxed_in": "r²SCAN", "starting_structure": "a measured one from the Crystallography Open Database"}, "ground_state": {"method": "r²SCAN", "program": "dft", "energy_above_hull_meV_per_atom": 0, "magnetic_order": "none"}, "notes_on_the_results": {"notes": ["The electrons are so heavy that they may hop rather than move in bands, which the calculation assumes.", "The bands are r²SCAN's, corrected by a fit to HSE06's own levels at 37 k-points. Near the edges the fit misses a point that is left out of it by about 4 meV, on average.", "The bands have a gap of 5.03 eV, against a gap of 3.96 eV in r²SCAN with spin–orbit coupling.", "Within 0.3 eV of their bottom, the conduction bands have minima at the zone-boundary point k = (0, 0.5, 0) (one valley), at the zone-boundary point k = (0, 0, 0.5) (one valley, 0.17 eV higher) and at the zone-boundary point k = (0.5, −0.5, 0) (one valley, 0.27 eV higher). Here k is in the reciprocal axes of the conventional cell. Valleys with a barrier of under 15 meV between them count as one.", "The highest power factor is sought among the dopings of 10¹⁷ to 10²¹ per cm³ that give the coefficient the carriers' own sign, and leave the Fermi level within 0.5 eV of the gap. At 900 K it is still rising at one of those limits."]}, "run_times": {"this_property": ["r²SCAN+SOC single point with band energies, 4 runs (24 atoms, 36 k-points): from 23 s (bands at 7 k-points) to 73 s (bands at 71 k-points) on 16 vCPUs (Intel Xeon), summing to 2.5 min.", "Gaussian-process model of a hybrid's correction to the bands, 3 runs: 1 to 2 s each on 4 vCPUs (Intel Xeon), summing to 5 s.", "HSE06+SOC single point with band energies, 3 runs (24 atoms, 12 k-points, light settings): from 96 s (bands at 12 k-points) to 2.3 min (bands at 9 k-points) on 32 vCPUs (Intel Xeon), summing to 5.7 min.", "BoltzTraP2, band interpolation and Boltzmann transport (24 atoms, 25 bands, 71 irreducible k-points): 8 s on 4 vCPUs (Intel Xeon).", "BoltzTraP2, band interpolation and search for valleys (24 atoms, 25 bands, 71 irreducible k-points): 2 s on 4 vCPUs (Intel Xeon).", "Together these used 3.7 vCPU-hours."]}}